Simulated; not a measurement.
{"material": "P4/nmm ZrSiS(001) on Fd-3m LaNi₂(100)", "family": "joints between two conductors", "design": {"substrate": "LaNi2", "film": "ZrSiS", "fit": 1}, "method": "One abrupt interface between two stoichiometric slabs in vacuum, at 0 K, with the film strained to the substrate. Indices are on the axes of each space group's standard setting. Each crystal was relaxed beforehand in r²SCAN+rVV10 in VASP. The learned potential PET-MAD ranked its faces and endings, and with D3 chose the arrangement, and but for magnetic metals and some other magnets set the film's thinning and inner displacements and each slab's far face, which DFT holds as they are. r²SCAN+rVV10 in our DFT code (PAW, 480 eV, dipole correction) relaxed up to 6 Å on each side of the interface, and the same atoms of each slab alone, for up to three pairs of endings. The values are those of the pair with the highest work of separation less the cost of its two cuts, which is the potential's less what the bare slabs gain in DFT.", "check_against_measurements": {"summary": "The works were compared with published values for 30 pairs. The 6 pairs of solid elements, whose values rest on estimated surface energies, were 0.27 J/m² off (root mean square), but the 24 of a metal on a carbide, nitride or boride, mostly measured as liquid drops and then raised by 28% (the median by which the solid metals' calculated surface energies exceed their liquids' measured surface tensions), were 1.3 J/m² too high on average, and their differences hardly beat predicting none (1.15 against 1.26 J/m²). The work functions of 41 faces, nearly all of elements, were 0.31 eV off, and 0.11 eV too low on average. Works between other compounds, and the distance, are unchecked. About a fifth of the library was added after this comparison: most of its magnets, ordered alloys and semimetals, every crystal of over 24 atoms, and those with Pr, Nd or a noble gas.", "properties": {"work of separation": {"bar": "missed, with an error in a change of 1.18 J/m², against a bar of 0.45 and 1.44 for predicting no change", "least_change_taken_as_resolved": "1.45 J/m²"}, "contact potential": {"bar": "missed, with an error in a change of 0.41 eV, against a bar of 0.30 and 0.82 for predicting no change", "least_change_taken_as_resolved": "0.45 eV"}}}, "warnings": ["Nothing tests how far the two crystals would react in time, or whether this interface could be grown. Other faces, endings or oxygen contents can give very different values."], "caution": "Some of these results are doubtful; see the notes after them.", "substrate": {"formula": "LaNi2", "space_group": "Fd-3m", "lattice_lengths_A": [7.277, 7.277, 7.277], "face": "(100)", "cells_in_the_ending": 1, "outer_planes_before_relaxing": "Ni₂, La at 0.9 Å, Ni₂ at 1.8 Å, La at 2.7 Å", "on_the_relaxed_bare_face": "each element's outermost atom lies at a depth of 0.0 Å for La and 0.0 Å for Ni", "bare_work_function_eV": 3.44}, "film": {"formula": "ZrSiS", "space_group": "P4/nmm", "lattice_lengths_A": [3.544, 3.544, 8.116], "face": "(001)", "cells_in_the_ending": 1, "outer_planes_before_relaxing": "S, Zr at 0.9 Å", "on_the_relaxed_bare_face": "each element's outermost atom lies at a depth of 0.0 Å for S, 0.9 Å for Zr and 3.1 Å for Si", "note": "The lattice lengths are the unstrained crystal's, and the bare levels the strained film's.", "bare_work_function_eV": 4.84}, "fit": "2 cells of ZrSiS(001) on 1 of LaNi₂(100), with [1-10] along [011], in 26.5 Å² and 45 atoms; the film is strained by +2.7% and +2.7% in the plane and −1.6% along its normal", "values": {"work_of_separation_J_per_m2": 1.83, "shortest_distance_across_A": 2.23, "contact_potential_eV": 1.4}, "standard_errors": {}, "definitions": {"work_of_separation_J_per_m2": "The energy to part the interface into two relaxed slabs, with the film still strained.", "shortest_distance_across_A": "The shortest distance between an atom of the substrate and one of the film.", "contact_potential_eV": "The film's work function less the substrate's, on the bare faces that join."}, "search": ["the learned potential PET-MAD, with D3's dispersion, relaxed 30 placings of 3 pairs of endings, and has a work of separation of 2.03 J/m² for this one", "LaNi₂ ends, before relaxing and in one cell of its face, in Ni₂, La at 0.9 Å, Ni₂ at 1.8 Å, La at 2.7 Å", "ZrSiS ends, before relaxing and in one cell of its face, in S, Zr at 0.9 Å"], "other_endings": ["in the same DFT with LaNi₂ ending in La, Ni at 0.9 Å, Ni₂ at 2.7 Å (the cut goes through a plane of Ni₂, and leaves it partly filled, with Ni), which ranks 0.25 J/m² behind: contact potential +2.01 eV and work of separation 1.60 J/m², with a bare work function of 2.83 eV for LaNi₂ and S–Ni nearest across (its joined cell's furthest atom, of Ni, moved 1.26 Å; less sure, for a rearranged joined cell, a rearranged bare slab and a slab that may have changed form)", "in the same DFT with LaNi₂ ending in La, Ni₂ at 0.9 Å, La at 1.8 Å, Ni₂ at 2.7 Å, which ranks 0.45 J/m² behind: contact potential +2.04 eV and work of separation 1.33 J/m², with a bare work function of 2.80 eV for LaNi₂ and S–La nearest across (its joined cell's furthest atom, of La, moved 2.74 Å; less sure, for a rearranged joined cell, a rearranged bare slab and the start of a reaction or of mixing)"], "bonding": "shortest distance across 2.23 Å (S–Ni, the film's atom first); contacts within 1.17 times their covalent radii and 0.7 Å of both atoms' shortest: S–Ni 7.6 per nm² at 2.23 Å", "structure": {"cell_A": [[5.145, 0.0, 0.0], [0.0, 5.145, 0.0], [0.0, 0.0, 40.96]], "symbols": "La Ni Ni La Ni Ni La Ni Ni La Ni Ni La Ni Ni La Ni Ni La Ni Ni S Zr Si Si Zr S S Zr Si Si Zr S S Zr Si Si Zr S S Zr Si Si Zr S", "substrate_atoms": 21, "positions_from_the_learned_potential_A": [[2.57, 5.13, 6.69], [0.0, 3.89, 7.78], [5.15, 1.24, 7.78], [2.57, 2.56, 8.55], [3.81, 5.14, 9.44], [1.34, 5.14, 9.44], [0.0, 2.57, 10.38], [2.57, 1.29, 11.27], [2.57, 3.85, 11.27], [0.0, 0.0, 12.17], [1.29, 2.57, 13.08], [3.86, 2.57, 13.08], [2.58, 5.13, 14.01], [0.01, 3.83, 14.88], [5.13, 1.31, 14.88], [2.56, 2.56, 15.83], [3.88, 5.09, 16.6], [1.25, 0.04, 16.6], [5.14, 2.57, 17.9], [2.61, 1.16, 18.35], [2.52, 3.97, 18.35], [1.28, 1.28, 34.27], [3.85, 1.28, 33.37], [2.56, 2.57, 31.22], [2.57, 5.14, 31.23], [1.28, 1.28, 29.08], [3.85, 1.28, 28.24], [1.28, 1.28, 26.28], [3.85, 1.28, 25.43], [2.56, 2.57, 23.29], [2.56, 5.14, 23.29], [1.29, 1.28, 21.16], [3.83, 1.28, 20.21], [3.85, 3.86, 34.27], [1.28, 3.86, 33.37], [5.14, 5.14, 31.22], [5.14, 2.57, 31.23], [3.85, 3.85, 29.08], [1.28, 3.85, 28.24], [3.85, 3.85, 26.28], [1.28, 3.85, 25.43], [5.14, 5.14, 23.28], [5.14, 2.57, 23.28], [3.83, 3.86, 21.16], [1.3, 3.85, 20.22]], "relaxed_positions_A": [[2.57, 5.13, 6.69], [0.0, 3.89, 7.78], [5.15, 1.24, 7.78], [2.57, 2.56, 8.55], [3.81, 5.14, 9.44], [1.34, 5.14, 9.44], [0.0, 2.57, 10.38], [2.57, 1.29, 11.27], [2.57, 3.85, 11.27], [0.0, 0.0, 12.17], [1.29, 2.57, 13.08], [3.86, 2.57, 13.08], [2.57, 5.14, 14.0], [0.02, 3.83, 14.89], [5.12, 1.31, 14.89], [2.57, 2.57, 15.83], [3.89, 5.08, 16.62], [1.25, 0.06, 16.62], [5.14, 2.57, 17.92], [2.63, 1.16, 18.36], [2.51, 3.98, 18.36], [1.28, 1.29, 34.37], [3.85, 1.29, 33.46], [2.57, 2.57, 31.32], [2.57, 5.14, 31.32], [1.28, 1.28, 29.18], [3.85, 1.28, 28.33], [1.28, 1.28, 26.38], [3.85, 1.28, 25.53], [2.57, 2.57, 23.35], [2.57, 5.14, 23.35], [1.31, 1.27, 21.22], [3.83, 1.29, 20.24], [3.85, 3.86, 34.37], [1.28, 3.86, 33.46], [5.14, 5.14, 31.32], [5.14, 2.57, 31.32], [3.85, 3.85, 29.18], [1.28, 3.86, 28.33], [3.85, 3.86, 26.38], [1.28, 3.86, 25.53], [5.14, 5.14, 23.34], [5.14, 2.57, 23.34], [3.83, 3.87, 21.22], [1.31, 3.85, 20.24]], "largest_force_eV_per_A": 0.014}, "notes_on_the_results": {"warnings": ["ZrSiS has few states at its Fermi level, which its faces, strain or doping can therefore move, and it's calculated without spin–orbit coupling."]}, "run_times": ["structure search with the learned potential PET-MAD and D3 (45 atoms): 82 s on 16 vCPUs (AMD EPYC).", "r²SCAN+rVV10 relaxation of a slab in our DFT code, 6 runs (21 to 45 atoms): 43 to 207 s each on 16 vCPUs (AMD EPYC, Intel Xeon).", "r²SCAN+rVV10 single point of a slab in our DFT code, 6 runs (21 to 45 atoms): 62 to 485 s each on 16 vCPUs (AMD EPYC, Intel Xeon).", "r²SCAN+rVV10 relaxation of a slab in our DFT code (21 atoms): 109 s on 16 vCPUs (Intel Xeon).", "r²SCAN+rVV10 single point of a slab in our DFT code (21 atoms): 342 s on 16 vCPUs (Intel Xeon)."]}